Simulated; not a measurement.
{"formula": "GaBi", "space_group": "P4/nmm", "property": "orbital make-up of the electronic states", "method": {"name": "r²SCAN+rVV10, with Löwdin's projections of the states", "program": "our DFT code", "known_error": "In our tests on 61 crystals, our DFT code and VASP agreed within 0.05 eV on a centre and 1 point on a share nine times in ten, but another choice of orbitals often changes a share by 10 to 60% of itself, and typically moves a centre by 0.1 eV, or by 0.3 for an early metal's d and 0.7 for a metal's p."}, "notes": ["Our DFT code projects the states on free atoms' orbitals, made orthogonal by Löwdin's method, and our own script averages over energy, so counts and shares are approximate.", "A shell's centre is the mean energy of the middle 80% of its filled states, over all its element's atoms, and its marks are the means around their 10% and 90% points. Its count includes its share of the bonds, so a formally empty shell has one too.", "Energies are from the Fermi level, and states are counted down to −17 eV. A shell may have gaps between its marks, so its centre is a mean and needn't be a level. Weight in a distant band can pull a mark far out, and the centre too.", "Densities of states are of both spins, and are converged to about 5%, except beside narrow peaks and in dips. Those at the Fermi level are averaged over about 0.1 eV, so beside a steep edge they take in its tail.", "The rest of the states lies in shells that aren't named, such as most elements' outer s, or in no orbital, as between the atoms.", "These states are calculated without spin–orbit coupling, which would split Bi 6p."], "caution": "The crystal's structure or ground state is in some doubt; see the notes after the results.", "structure": {"origin_choice": 2, "cell": {"a": 4.405, "c": 5.702}, "sites": [["Ga", "2a", 0.75, 0.25, 0], ["Bi", "2c", 0.25, 0.25, 0.3224]], "relaxed_in": "r²SCAN+rVV10", "starting_structure": "a calculated one from the Alexandria database"}, "values": {"filled_shells": {"Ga 4s": {"electrons_per_atom": 1.3, "centre_eV": -5.8, "lower_mark_eV": -10.1, "upper_mark_eV": -1.9}, "Ga 4p": {"electrons_per_atom": 1.8, "centre_eV": null, "lower_mark_eV": null, "upper_mark_eV": -0.9}, "Bi 6s": {"electrons_per_atom": 1.8, "centre_eV": -10.53, "lower_mark_eV": -12.2, "upper_mark_eV": -4.7}, "Bi 6p": {"electrons_per_atom": 3.1, "centre_eV": -2.76, "lower_mark_eV": -6.4, "upper_mark_eV": -0.7}}, "states_at_the_fermi_level_per_eV_per_atom": 0.31, "mean_states_per_eV_per_atom_in_ranges_from_the_fermi_level": {"−1.5 to 0 eV": 0.47, "−0.3 to 0 eV": 0.35, "0 to 0.3 eV": 0.24, "0 to 1.5 eV": 0.32}, "shares_at_the_fermi_level_percent": {"Bi 6p": 57, "Ga 4p": 26, "Ga 4s": 10, "Bi 6s": 5, "the rest": 2}, "states_at_the_fermi_level_per_eV_per_atom_of_its_element": {"Ga 4s": 0.064, "Ga 4p": 0.16, "Bi 6s": 0.031, "Bi 6p": 0.35}}, "ground_state": {"method": "r²SCAN+rVV10", "program": "our DFT code", "energy_above_hull_meV_per_atom": 77, "magnetic_order": "none"}, "notes_on_the_results": {"notes": ["Part of Ga 4p lies far down, among the s bands, which pull its lower mark down to −11.4 eV, and can pull its centre too, which comes out at −4.13 eV, so neither is given as a value.", "Within 1.5 eV of the Fermi level the density of states, per eV and atom and averaged over about 0.1 eV, is highest (0.59) at the lower end of that range. Within 1.5 eV of the Fermi level it is lowest (0.23) at +0.15 eV.", "The remaining notes are on the crystal's structure and ground state.", "Another structure of this formula, one from the Materials Project in space group F-43m, lies 73 meV per atom below the crystal.", "Spin–orbit coupling takes the ground state's density of states at the Fermi level from 0.31 to 0.21 per eV per atom."]}, "run_times": {"this_property": ["Our DFT code, r²SCAN+rVV10 single point with density of states (4 atoms, 384 k-points, 2,700-point k-mesh for the density of states): 23 s on 4 vCPUs (AMD EPYC)."]}}